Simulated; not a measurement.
{"material": "monolayer GeS on VSe₂", "family": "contacts to monolayer semiconductors", "design": {"channel": "GeS", "contact": "VSe2", "face": null}, "system": "monolayer GeS on VSe₂", "channel": "GeS", "contact": "VSe₂", "contact_structure": "1T", "contact_face": "(0001)", "method": "One unstrained sheet on a slab of the contact, relaxed in r²SCAN+rVV10 by our DFT code, with 0.1 eV of Gaussian smearing, from a structure that the learned potential PET-MAD had chosen and relaxed. The free sheet's HSE06 band edges, with spin–orbit shifts from r²SCAN in VASP, are placed by the electrostatic potential at the sheet's innermost atoms. The values are the cells' weighted mean.", "check_against_measurements": {"summary": "Against published spectra of 18 monolayers on clean conductors (such as those of Bruix et al.), hole barriers were 0.20 eV off (root mean square, and 0.64 at worst), and the change from one channel to another 0.13 eV off, while three monolayer transistors' electron barriers (Xing et al. and Liu et al.) were 0.16 to 0.63 eV under the calculated ones. The change from one contact to another is much less sure: in those spectra it was 0.23 eV off, no better than predicting no change (0.20), and in devices, mostly of thicker flakes that were calculated as one sheet, it was 0.34 eV off against 0.42, a gain that rests on one laboratory's series, with only 5 of 14 large calculated changes measured at half their size or more. One more measured contact gave no result, as its relaxation didn't settle. A later comparison, with one spectrum each of MoSSe, WSSe, PtTe₂, phosphorene, arsenene and PbI₂ (such as that of Sakano et al.), was worse: their hole barriers were 0.38 eV off (0.73 for phosphorene), and a change of channel 0.41 eV, against 0.73 for predicting none. Beyond those, only the dichalcogenides of Mo and W, PtSe₂, InSe and GaSe were compared. The other properties, the metallic compounds and most of the other contacts weren't.", "properties": {"electron barrier": {"bar": "missed, with an error of 0.23 eV in a change of contact in spectra, against 0.20 for predicting no change, though it met the bar in devices and, over all the spectra, for a change of channel", "least_change_taken_as_resolved": "0.45 eV"}, "hole barrier": {"bar": "missed, with an error of 0.23 eV in a change of contact in spectra, against 0.20 for predicting no change, though it met the bar in devices and, over all the spectra, for a change of channel", "least_change_taken_as_resolved": "0.45 eV"}}, "failed": {"a barrier's change between two contacts, against spectra": "an error in a change of 0.23 eV, against a bar of 0.40 and 0.20 for predicting no change, though it beat that against devices"}}, "limits": "This is an ideal, clean and static contact to an undoped sheet, unlike a metal that is evaporated straight onto one. The free sheet's edges are moved rigidly, which leaves out the contact's screening of the gap and the mixing of their states. Barriers read from transistors can be far lower. Only pure Fe, Co and Ni have spin, and no charge density wave is looked for, though a contact's free top layer can relax into one. The sheet can shift one thin slab's work function by up to about 0.3 eV.", "definitions": "The electron barrier is the sheet's conduction edge less the Fermi level, and the hole barrier the Fermi level less its valence edge. The spacing is between the two facing planes of atoms. The work of separation parts the two without letting either relax.", "free_sheet": {"structure": "puckered", "lattice_A": [3.532, 4.607], "ionisation_energy_eV": 5.555, "electron_affinity_eV": 3.155}, "values": {"electron_barrier_eV": 1.845, "hole_barrier_eV": 0.554, "work_function_of_slab_underside_eV": 5.216, "vacuum_level_change_on_adding_sheet_eV": -0.172, "rigid_work_of_separation_J_per_m2": 0.342, "spacing_between_outer_planes_A": 3.143}, "cells": [{"contact_thickness": "2 layers", "contact_strains": [0.0168, -0.0291], "area_A2": 113.91, "weight": 0.561, "values": {"electron_barrier_eV": 1.828, "hole_barrier_eV": 0.572, "work_function_of_slab_underside_eV": 5.194, "vacuum_level_change_on_adding_sheet_eV": -0.165, "rigid_work_of_separation_J_per_m2": 0.357, "spacing_between_outer_planes_A": 3.095}, "largest_force_eV_per_A": 0.024, "structure_from_learned_potential": {"cell_A": [[3.532, 9.213, 0.0], [-10.597, 4.607, 0.0], [0.0, 0.0, 29.326]], "symbols": ["Ge", "Ge", "S", "S", "Ge", "Ge", "S", "S", "Ge", "Ge", "S", "S", "Ge", "Ge", "S", "S", "Ge", "Ge", "S", "S", "Ge", "Ge", "S", "S", "Ge", "Ge", "S", "S", "Se", "Se", "Se", "Se", "Se", "Se", "Se", "Se", "Se", "Se", "Se", "Se", "V", "V", "V", "V", "V", "V", "V", "V", "V", "V", "V", "V", "Se", "Se", "Se", "Se", "Se", "Se", "Se", "Se", "Se", "Se", "Se", "Se", "Se", "Se", "Se", "Se", "Se", "Se", "Se", "Se", "Se", "Se", "Se", "Se", "V", "V", "V", "V", "V", "V", "V", "V", "V", "V", "V", "V", "Se", "Se", "Se", "Se", "Se", "Se", "Se", "Se", "Se", "Se", "Se", "Se"], "positions_A": [[-13.2, 18.807, 19.689], [-11.444, 21.112, 22.291], [-13.21, 19.495, 22.005], [-11.45, 21.766, 19.97], [-13.227, 23.356, 19.623], [-11.462, 25.71, 22.268], [-13.223, 24.107, 21.922], [-11.447, 26.414, 19.962], [-9.674, 18.763, 19.668], [-7.912, 21.113, 22.258], [-9.678, 19.501, 21.966], [-7.92, 21.801, 19.949], [-9.698, 23.399, 19.644], [-7.928, 25.702, 22.306], [-9.694, 24.101, 21.961], [-7.915, 26.382, 19.994], [-6.143, 14.228, 19.686], [-4.384, 16.497, 22.317], [-6.15, 14.881, 22.017], [-4.384, 17.135, 19.992], [-6.152, 18.735, 19.632], [-4.39, 21.109, 22.245], [-6.151, 19.502, 21.921], [-4.385, 21.817, 19.941], [-6.156, 23.434, 19.67], [-4.39, 25.702, 22.326], [-6.157, 24.094, 22.001], [-4.385, 26.355, 20.004], [-5.341, 2.253, 16.45], [-7.404, 4.936, 16.452], [-0.038, -0.057, 16.447], [-2.106, 2.64, 16.458], [-4.165, 5.321, 16.46], [-6.221, 8.017, 16.459], [1.134, 3.026, 16.462], [-0.921, 5.706, 16.461], [-2.978, 8.396, 16.454], [-5.04, 11.082, 16.449], [2.322, 6.09, 16.454], [0.261, 8.774, 16.45], [-3.856, 3.418, 14.891], [-5.918, 6.105, 14.9], [-9.156, 5.727, 14.896], [-0.619, 3.804, 14.896], [-2.676, 6.483, 14.898], [-4.733, 9.177, 14.892], [-7.976, 8.794, 14.895], [0.566, 6.863, 14.892], [-1.493, 9.562, 14.892], [-3.559, 12.244, 14.884], [-6.794, 11.855, 14.884], [-1.792, 0.736, 14.894], [-5.607, 4.208, 13.333], [-7.666, 6.892, 13.338], [-0.306, 1.903, 13.335], [-2.369, 4.59, 13.335], [-4.428, 7.272, 13.339], [-6.488, 9.959, 13.331], [0.869, 4.97, 13.334], [-1.19, 7.656, 13.338], [-3.247, 10.344, 13.331], [-8.845, 3.824, 13.332], [2.047, 8.043, 13.334], [-3.543, 1.518, 13.333], [-5.299, 2.303, 10.126], [-7.359, 4.991, 10.126], [0.0, 0.0, 10.126], [-2.061, 2.687, 10.126], [-4.121, 5.374, 10.126], [-6.182, 8.062, 10.126], [1.178, 3.071, 10.126], [-0.883, 5.758, 10.126], [-2.944, 8.446, 10.126], [-5.004, 11.133, 10.126], [2.355, 6.142, 10.126], [0.294, 8.83, 10.126], [-3.827, 3.455, 8.566], [-5.888, 6.142, 8.566], [-9.126, 5.758, 8.566], [-0.589, 3.839, 8.566], [-2.649, 6.526, 8.566], [-4.71, 9.213, 8.566], [-7.948, 8.83, 8.566], [0.589, 6.91, 8.566], [-1.472, 9.597, 8.566], [-3.532, 12.285, 8.566], [-6.771, 11.901, 8.566], [-1.766, 0.768, 8.566], [-5.593, 4.223, 7.0], [-7.654, 6.91, 7.0], [-0.294, 1.92, 7.0], [-2.355, 4.607, 7.0], [-4.416, 7.294, 7.0], [-6.476, 9.981, 7.0], [0.883, 4.991, 7.0], [-1.178, 7.678, 7.0], [-3.238, 10.365, 7.0], [-8.831, 3.839, 7.0], [2.061, 8.062, 7.0], [-3.532, 1.536, 7.0]]}, "structure_after_dft": {"cell_A": [[3.532, 9.213, 0.0], [-10.597, 4.607, 0.0], [0.0, 0.0, 29.326]], "symbols": ["Ge", "Ge", "S", "S", "Ge", "Ge", "S", "S", "Ge", "Ge", "S", "S", "Ge", "Ge", "S", "S", "Ge", "Ge", "S", "S", "Ge", "Ge", "S", "S", "Ge", "Ge", "S", "S", "Se", "Se", "Se", "Se", "Se", "Se", "Se", "Se", "Se", "Se", "Se", "Se", "V", "V", "V", "V", "V", "V", "V", "V", "V", "V", "V", "V", "Se", "Se", "Se", "Se", "Se", "Se", "Se", "Se", "Se", "Se", "Se", "Se", "Se", "Se", "Se", "Se", "Se", "Se", "Se", "Se", "Se", "Se", "Se", "Se", "V", "V", "V", "V", "V", "V", "V", "V", "V", "V", "V", "V", "Se", "Se", "Se", "Se", "Se", "Se", "Se", "Se", "Se", "Se", "Se", "Se"], "positions_A": [[-13.187, 18.813, 19.574], [-11.439, 21.119, 22.144], [-13.202, 19.499, 21.896], [-11.451, 21.776, 19.82], [-13.229, 23.378, 19.527], [-11.442, 25.715, 22.133], [-13.21, 24.113, 21.832], [-11.43, 26.411, 19.825], [-9.665, 18.779, 19.556], [-7.907, 21.124, 22.119], [-9.672, 19.51, 21.861], [-7.915, 21.799, 19.804], [-9.695, 23.409, 19.539], [-7.909, 25.704, 22.16], [-9.677, 24.101, 21.861], [-7.9, 26.389, 19.846], [-6.128, 14.227, 19.575], [-4.375, 16.499, 22.17], [-6.139, 14.88, 21.908], [-4.383, 17.153, 19.844], [-6.151, 18.759, 19.535], [-4.376, 21.119, 22.114], [-6.143, 19.512, 21.832], [-4.372, 21.812, 19.806], [-6.147, 23.436, 19.559], [-4.376, 25.702, 22.176], [-6.142, 24.092, 21.893], [-4.376, 26.368, 19.854], [-5.347, 2.24, 16.462], [-7.428, 4.927, 16.444], [-0.054, -0.068, 16.437], [-2.12, 2.622, 16.465], [-4.188, 5.31, 16.456], [-6.234, 7.985, 16.464], [1.115, 3.0, 16.468], [-0.933, 5.69, 16.464], [-2.983, 8.367, 16.453], [-5.041, 11.066, 16.463], [2.318, 6.073, 16.466], [0.256, 8.754, 16.441], [-3.868, 3.412, 14.889], [-5.958, 6.083, 14.881], [-9.191, 5.717, 14.875], [-0.639, 3.795, 14.898], [-2.696, 6.446, 14.888], [-4.734, 9.158, 14.903], [-7.991, 8.777, 14.905], [0.569, 6.823, 14.887], [-1.487, 9.548, 14.892], [-3.556, 12.23, 14.883], [-6.783, 11.826, 14.882], [-1.801, 0.728, 14.879], [-5.623, 4.184, 13.326], [-7.688, 6.877, 13.329], [-0.328, 1.89, 13.321], [-2.385, 4.564, 13.328], [-4.444, 7.252, 13.344], [-6.498, 9.928, 13.342], [0.857, 4.941, 13.335], [-1.2, 7.63, 13.348], [-3.26, 10.318, 13.34], [-8.857, 3.796, 13.331], [2.039, 8.014, 13.341], [-3.56, 1.5, 13.328], [-5.299, 2.303, 10.228], [-7.359, 4.991, 10.228], [0.0, 0.0, 10.228], [-2.061, 2.687, 10.228], [-4.121, 5.374, 10.228], [-6.182, 8.062, 10.228], [1.178, 3.071, 10.228], [-0.883, 5.758, 10.228], [-2.944, 8.446, 10.228], [-5.004, 11.133, 10.228], [2.355, 6.142, 10.228], [0.294, 8.83, 10.228], [-3.827, 3.455, 8.675], [-5.888, 6.142, 8.675], [-9.126, 5.758, 8.675], [-0.589, 3.839, 8.675], [-2.649, 6.526, 8.675], [-4.71, 9.213, 8.675], [-7.948, 8.83, 8.675], [0.589, 6.91, 8.675], [-1.472, 9.597, 8.675], [-3.532, 12.285, 8.675], [-6.771, 11.901, 8.675], [-1.766, 0.768, 8.675], [-5.593, 4.223, 7.103], [-7.654, 6.91, 7.103], [-0.294, 1.92, 7.103], [-2.355, 4.607, 7.103], [-4.416, 7.294, 7.103], [-6.476, 9.981, 7.103], [0.883, 4.991, 7.103], [-1.178, 7.678, 7.103], [-3.238, 10.365, 7.103], [-8.831, 3.839, 7.103], [2.061, 8.062, 7.103], [-3.532, 1.536, 7.103]]}}, {"contact_thickness": "2 layers", "contact_strains": [0.0274, -0.0117], "area_A2": 146.46, "weight": 0.439, "values": {"electron_barrier_eV": 1.867, "hole_barrier_eV": 0.532, "work_function_of_slab_underside_eV": 5.244, "vacuum_level_change_on_adding_sheet_eV": -0.181, "rigid_work_of_separation_J_per_m2": 0.324, "spacing_between_outer_planes_A": 3.205}, "largest_force_eV_per_A": 0.029, "structure_from_learned_potential": {"cell_A": [[3.532, 4.607, 0.0], [-21.195, 13.82, 0.0], [0.0, 0.0, 29.286]], "symbols": ["Ge", "Ge", "S", "S", "Ge", "Ge", "S", "S", "Ge", "Ge", "S", "S", "Ge", "Ge", "S", "S", "Ge", "Ge", "S", "S", "Ge", "Ge", "S", "S", "Ge", "Ge", "S", "S", "Ge", "Ge", "S", "S", "Ge", "Ge", "S", "S", "Se", "Se", "Se", "Se", "Se", "Se", "Se", "Se", "Se", "Se", "Se", "Se", "Se", "Se", "Se", "V", "V", "V", "V", "V", "V", "V", "V", "V", "V", "V", "V", "V", "V", "V", "Se", "Se", "Se", "Se", "Se", "Se", "Se", "Se", "Se", "Se", "Se", "Se", "Se", "Se", "Se", "Se", "Se", "Se", "Se", "Se", "Se", "Se", "Se", "Se", "Se", "Se", "Se", "Se", "Se", "Se", "V", "V", "V", "V", "V", "V", "V", "V", "V", "V", "V", "V", "V", "V", "V", "Se", "Se", "Se", "Se", "Se", "Se", "Se", "Se", "Se", "Se", "Se", "Se", "Se", "Se", "Se"], "positions_A": [[-17.824, 14.21, 19.694], [-16.053, 16.505, 22.273], [-17.832, 14.905, 21.998], [-16.076, 17.214, 19.963], [-14.306, 9.562, 19.603], [-12.553, 11.889, 22.225], [-14.307, 10.261, 21.912], [-12.551, 12.56, 19.911], [-14.327, 14.166, 19.599], [-12.543, 16.468, 22.262], [-14.315, 14.875, 21.913], [-12.556, 17.158, 19.965], [-10.764, 9.585, 19.614], [-9.022, 11.924, 22.268], [-10.771, 10.298, 21.928], [-8.99, 12.569, 19.944], [-7.236, 4.96, 19.63], [-5.471, 7.272, 22.269], [-7.239, 5.674, 21.935], [-5.49, 7.981, 19.969], [-7.234, 9.627, 19.709], [-5.453, 11.914, 22.276], [-7.237, 10.315, 22.018], [-5.462, 12.594, 19.959], [-3.728, 4.963, 19.604], [-1.945, 7.26, 22.239], [-3.716, 5.658, 21.918], [-1.952, 7.934, 19.935], [-0.177, 0.398, 19.671], [1.592, 2.707, 22.286], [-0.179, 1.098, 21.986], [1.613, 3.35, 19.963], [-0.155, 4.952, 19.586], [1.57, 7.306, 22.234], [-0.169, 5.669, 21.896], [1.592, 7.971, 19.913], [0.495, 3.333, 16.333], [0.031, -0.054, 16.318], [-2.086, 5.484, 16.342], [-2.559, 2.102, 16.335], [-4.675, 7.645, 16.324], [-5.148, 4.265, 16.331], [-7.269, 9.778, 16.312], [-7.74, 6.412, 16.317], [-9.866, 11.931, 16.333], [-10.336, 8.549, 16.327], [-12.449, 14.089, 16.335], [-12.918, 10.703, 16.339], [-15.037, 16.242, 16.321], [-15.506, 12.869, 16.326], [-18.103, 15.007, 16.311], [-1.404, 3.65, 14.789], [1.659, 4.88, 14.786], [-3.972, 5.809, 14.792], [-0.92, 7.031, 14.795], [-6.566, 7.949, 14.77], [-3.505, 9.188, 14.779], [-9.171, 10.106, 14.785], [-9.632, 6.725, 14.775], [-11.761, 12.249, 14.789], [-12.238, 8.87, 14.787], [-14.334, 14.414, 14.782], [-14.807, 11.027, 14.794], [-16.927, 16.549, 14.769], [-17.401, 13.175, 14.775], [-20.001, 15.327, 14.781], [-0.703, 1.822, 13.248], [-18.835, 16.872, 13.244], [-3.29, 3.974, 13.251], [-0.232, 5.201, 13.251], [-5.87, 6.124, 13.241], [-2.81, 7.351, 13.247], [-8.471, 8.274, 13.241], [-5.404, 9.503, 13.238], [-11.065, 10.421, 13.249], [-8.003, 11.65, 13.246], [-13.647, 12.573, 13.248], [-10.593, 13.802, 13.25], [-16.234, 14.724, 13.238], [-16.702, 11.346, 13.244], [-19.301, 13.497, 13.239], [0.471, 3.378, 10.088], [0.0, 0.0, 10.088], [-2.12, 5.528, 10.088], [-2.59, 2.15, 10.088], [-4.71, 7.678, 10.088], [-5.181, 4.3, 10.088], [-7.3, 9.828, 10.088], [-7.772, 6.449, 10.088], [-9.891, 11.977, 10.088], [-10.362, 8.599, 10.088], [-12.482, 14.127, 10.088], [-12.952, 10.749, 10.088], [-15.072, 16.277, 10.088], [-15.543, 12.899, 10.088], [-18.133, 15.049, 10.088], [-1.413, 3.685, 8.549], [1.648, 4.914, 8.549], [-4.004, 5.835, 8.549], [-0.942, 7.064, 8.549], [-6.594, 7.985, 8.549], [-3.532, 9.213, 8.549], [-9.184, 10.135, 8.549], [-9.656, 6.756, 8.549], [-11.775, 12.285, 8.549], [-12.246, 8.906, 8.549], [-14.365, 14.434, 8.549], [-14.836, 11.056, 8.549], [-16.956, 16.584, 8.549], [-17.427, 13.206, 8.549], [-20.017, 15.356, 8.549], [-0.706, 1.843, 7.0], [-18.84, 16.891, 7.0], [-3.297, 3.992, 7.0], [-0.236, 5.221, 7.0], [-5.888, 6.142, 7.0], [-2.826, 7.371, 7.0], [-8.478, 8.292, 7.0], [-5.416, 9.52, 7.0], [-11.068, 10.442, 7.0], [-8.007, 11.67, 7.0], [-13.659, 12.592, 7.0], [-10.598, 13.82, 7.0], [-16.249, 14.742, 7.0], [-16.72, 11.363, 7.0], [-19.311, 13.513, 7.0]]}, "structure_after_dft": {"cell_A": [[3.532, 4.607, 0.0], [-21.195, 13.82, 0.0], [0.0, 0.0, 29.286]], "symbols": ["Ge", "Ge", "S", "S", "Ge", "Ge", "S", "S", "Ge", "Ge", "S", "S", "Ge", "Ge", "S", "S", "Ge", "Ge", "S", "S", "Ge", "Ge", "S", "S", "Ge", "Ge", "S", "S", "Ge", "Ge", "S", "S", "Ge", "Ge", "S", "S", "Se", "Se", "Se", "Se", "Se", "Se", "Se", "Se", "Se", "Se", "Se", "Se", "Se", "Se", "Se", "V", "V", "V", "V", "V", "V", "V", "V", "V", "V", "V", "V", "V", "V", "V", "Se", "Se", "Se", "Se", "Se", "Se", "Se", "Se", "Se", "Se", "Se", "Se", "Se", "Se", "Se", "Se", "Se", "Se", "Se", "Se", "Se", "Se", "Se", "Se", "Se", "Se", "Se", "Se", "Se", "Se", "V", "V", "V", "V", "V", "V", "V", "V", "V", "V", "V", "V", "V", "V", "V", "Se", "Se", "Se", "Se", "Se", "Se", "Se", "Se", "Se", "Se", "Se", "Se", "Se", "Se", "Se"], "positions_A": [[-17.817, 14.186, 19.603], [-16.057, 16.5, 22.143], [-17.834, 14.901, 21.908], [-16.082, 17.212, 19.832], [-14.31, 9.566, 19.521], [-12.553, 11.889, 22.112], [-14.302, 10.25, 21.838], [-12.548, 12.547, 19.792], [-14.331, 14.156, 19.522], [-12.545, 16.449, 22.163], [-14.322, 14.862, 21.836], [-12.553, 17.138, 19.865], [-10.757, 9.614, 19.525], [-9.005, 11.937, 22.153], [-10.756, 10.314, 21.847], [-8.976, 12.591, 19.823], [-7.24, 4.937, 19.544], [-5.475, 7.255, 22.162], [-7.248, 5.664, 21.85], [-5.496, 7.967, 19.862], [-7.225, 9.631, 19.629], [-5.448, 11.918, 22.141], [-7.233, 10.318, 21.943], [-5.456, 12.604, 19.821], [-3.736, 4.961, 19.528], [-1.948, 7.249, 22.132], [-3.72, 5.64, 21.848], [-1.952, 7.914, 19.825], [-0.167, 0.431, 19.585], [1.61, 2.721, 22.153], [-0.164, 1.115, 21.907], [1.629, 3.378, 19.826], [-0.159, 4.968, 19.5], [1.578, 7.314, 22.124], [-0.159, 5.671, 21.818], [1.596, 7.975, 19.797], [0.498, 3.325, 16.36], [0.044, -0.066, 16.322], [-2.08, 5.492, 16.366], [-2.554, 2.104, 16.37], [-4.656, 7.628, 16.343], [-5.138, 4.268, 16.344], [-7.254, 9.768, 16.308], [-7.726, 6.404, 16.334], [-9.864, 11.928, 16.369], [-10.326, 8.539, 16.343], [-12.443, 14.095, 16.356], [-12.911, 10.707, 16.372], [-15.02, 16.226, 16.345], [-15.491, 12.861, 16.341], [-18.092, 15.001, 16.316], [-1.407, 3.66, 14.811], [1.652, 4.876, 14.811], [-3.942, 5.799, 14.79], [-0.906, 7.038, 14.811], [-6.54, 7.924, 14.78], [-3.493, 9.173, 14.785], [-9.178, 10.11, 14.803], [-9.614, 6.717, 14.782], [-11.765, 12.261, 14.81], [-12.242, 8.867, 14.813], [-14.312, 14.404, 14.784], [-14.781, 11.021, 14.805], [-16.901, 16.525, 14.777], [-17.38, 13.158, 14.788], [-20.004, 15.326, 14.791], [-0.701, 1.82, 13.27], [-18.825, 16.87, 13.265], [-3.274, 3.963, 13.255], [-0.222, 5.195, 13.27], [-5.851, 6.109, 13.247], [-2.79, 7.345, 13.252], [-8.458, 8.272, 13.26], [-5.388, 9.491, 13.248], [-11.06, 10.417, 13.273], [-7.997, 11.65, 13.268], [-13.631, 12.564, 13.252], [-10.58, 13.792, 13.265], [-16.216, 14.708, 13.244], [-16.681, 11.337, 13.251], [-19.287, 13.488, 13.256], [0.471, 3.378, 10.159], [0.0, 0.0, 10.159], [-2.12, 5.528, 10.159], [-2.59, 2.15, 10.159], [-4.71, 7.678, 10.159], [-5.181, 4.3, 10.159], [-7.3, 9.828, 10.159], [-7.772, 6.449, 10.159], [-9.891, 11.977, 10.159], [-10.362, 8.599, 10.159], [-12.482, 14.127, 10.159], [-12.952, 10.749, 10.159], [-15.072, 16.277, 10.159], [-15.543, 12.899, 10.159], [-18.133, 15.049, 10.159], [-1.413, 3.685, 8.622], [1.648, 4.914, 8.622], [-4.004, 5.835, 8.622], [-0.942, 7.064, 8.622], [-6.594, 7.985, 8.622], [-3.532, 9.213, 8.622], [-9.184, 10.135, 8.622], [-9.656, 6.756, 8.622], [-11.775, 12.285, 8.622], [-12.246, 8.906, 8.622], [-14.365, 14.434, 8.622], [-14.836, 11.056, 8.622], [-16.956, 16.584, 8.622], [-17.427, 13.206, 8.622], [-20.017, 15.356, 8.622], [-0.706, 1.843, 7.07], [-18.84, 16.891, 7.07], [-3.297, 3.992, 7.07], [-0.236, 5.221, 7.07], [-5.888, 6.142, 7.07], [-2.826, 7.371, 7.07], [-8.478, 8.292, 7.07], [-5.416, 9.52, 7.07], [-11.068, 10.442, 7.07], [-8.007, 11.67, 7.07], [-13.659, 12.592, 7.07], [-10.598, 13.82, 7.07], [-16.249, 14.742, 7.07], [-16.72, 11.363, 7.07], [-19.311, 13.513, 7.07]]}}], "run_times": ["starting structure from the learned potential PET-MAD, 2 runs (100 to 126 atoms): 36 to 61 s each on 16 vCPUs (AMD EPYC, Intel Xeon).", "r²SCAN+rVV10 relaxation in our DFT code, 2 runs (100 to 126 atoms): 230 to 820 s each on 60 vCPUs (AMD EPYC).", "r²SCAN+rVV10 single point in our DFT code, 2 runs (100 to 126 atoms): 122 to 206 s each on 60 vCPUs (AMD EPYC).", "r²SCAN+rVV10 single points on the whole and its two parts in our DFT code (100 atoms): 92 s on 60 vCPUs (AMD EPYC).", "r²SCAN+rVV10 single points on the whole and its two parts in our DFT code (126 atoms): 252 s on 60 vCPUs (AMD EPYC)."]}